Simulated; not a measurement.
{"formula": "ZrV2Mo", "space_group": "Immm", "property": "relaxed structure and formation energy", "method": {"name": "r²SCAN", "program": "dft", "known_error": "On magnetic metals in our tests, it missed measured formation enthalpies by 0.08 eV per atom and volumes by 2% on average. Its competing phases and elements may have used any of our builds. Put on one zero, their energies agreed within 0.13 meV per atom in nine of ten, but about one magnetic run in fifty ended in another state."}, "notes": ["A learned potential took the relaxation's first steps, and DFT finished it. No distortion of lower symmetry was looked for, except any that an order of spins or orbitals brings, so the crystal may be unstable against one.", "The hull is built from a list of measured and predicted phases of these elements, in the same method. Most of those were relaxed by a learned potential and then loosely by DFT, which in a few left the potential's cell as it was.", "In our tests the cohesive energies of 22 transition metals missed by 0.4 eV per atom on average, and a compound carries its elements' errors in proportion.", "The states at the Fermi level are averaged over about 0.1 eV.", "The formation energy is relative to ω-Zr (lower in r²SCAN than its usual form), bcc V and bcc Mo.", "Our list of phases has no other structure of this formula, so none was compared.", "r²SCAN can give a metal moments that are too large, or that the real one lacks, and can choose the wrong order."], "values": {"formation_energy_eV_per_atom": 0.088, "energy_above_hull_meV_per_atom": 171, "cohesive_energy_eV_per_atom": 5.08, "band_gap_eV": 0.0, "states_at_fermi_level_per_eV_per_atom": 1.04, "unenhanced_sommerfeld_coefficient_mJ_per_K2_per_mol_of_atoms": 2.45, "density_g_per_cm3": 7.18, "volume_Å3_per_atom": 16.71, "magnetic_order": "antiferromagnetic", "kind_of_order_is_decided_in_this_method": true, "net_moment_μB_per_formula_unit": 0.0, "dimensions_of_bonding": 3, "is_polar": false, "nearest_neighbours_Å": {"V–Mo": 2.59, "Zr–Mo": 2.84}, "neighbours": {"Zr": "4 Mo at 2.84 Å, 8 V (4 at 2.91 and 4 at 3.09 Å) and 2 Zr at 3.22 Å", "V": "4 Mo (2 at 2.59 and 2 at 3.36 Å), 6 V (4 at 2.86 and 2 at 3.22 Å) and 4 Zr (2 at 2.91 and 2 at 3.09 Å)", "Mo": "8 V (4 at 2.59 and 4 at 3.36 Å), 4 Zr at 2.84 Å and 2 Mo at 3.22 Å"}, "lowest_mixture_of_other_formulas": [{"formula": "ZrVMo", "space_group": "Imma", "share_of_atoms": 0.692, "formation_energy_eV_per_atom": -0.104, "structure_is_from": "the Materials Project"}, {"formula": "V14Mo", "space_group": "P-1", "share_of_atoms": 0.288, "formation_energy_eV_per_atom": -0.04, "structure_is_from": "our own calculations"}, {"formula": "Zr", "share_of_atoms": 0.019}], "energy_above_that_mixture_meV_per_atom": 171}, "structure": {"cell": {"a": 3.217, "b": 4.672, "c": 8.894}, "sites": [["Zr", "2a", 0, 0, 0], ["V", "4j", 0.5, 0, 0.272], ["Mo", "2c", 0.5, 0.5, 0]], "relaxed_in": "r²SCAN", "before_relaxation": {"source": "a guess, made by putting other elements into a structure that a learned potential had relaxed, and scaling its cell", "space_group": "Immm", "cell": {"a": 3.183, "b": 4.459, "c": 8.999}, "sites": [["Zr", "2a", 0, 0, 0], ["V", "4j", 0.5, 0, 0.2647], ["Mo", "2c", 0.5, 0.5, 0]]}}, "run_times": {"relaxation_and_ground_state": ["The learned potential PET-OMat, first guess at the structure, which DFT may not use (4 atoms): 6 s on 4 vCPUs (AMD EPYC).", "r²SCAN single point, 13 runs: from 6 s (4 atoms, 135 k-points, spin-polarised) to 23 s (8 atoms, 256 k-points, spin-polarised, light settings) on 4 vCPUs (AMD EPYC), summing to 3.1 min.", "r²SCAN single point, 4 runs (spin-polarised): from 11 s (8 atoms, 288 k-points, light settings) to 26 s (8 atoms, 1,568 k-points) on 16 vCPUs (AMD EPYC), summing to 61 s.", "r²SCAN relaxation, 6 runs (spin-polarised): from 13 s (4 atoms, 640 k-points, 6 steps) to 41 s (8 atoms, 1,568 k-points, 4 steps) on 16 vCPUs (AMD EPYC), summing to 2.3 min.", "r²SCAN single point with band energies (8 atoms, 1,568 k-points, bands at 294 k-points, spin-polarised): 27 s on 16 vCPUs (AMD EPYC).", "Together these used 74 vCPU-minutes."]}}